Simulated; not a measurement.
{"formula": "Sr3Sn2Si2", "space_group": "Immm", "property": "Bader charges", "method": {"name": "r²SCAN, with Bader's analysis of the density", "program": "our DFT code", "known_error": "In our tests on over 100 crystals, our DFT code's and VASP's mean charges of an element differed by 0.01 e in the median, and by about 0.3 e at most, in perchlorates, where our DFT code's match a calculation with all the electrons."}, "notes": ["Sites are numbered by element in the order of the structure's list, and are given only where an element's atoms differ by 0.05 e or more.", "A Bader charge is not an oxidation state: in a salt it's usually smaller, and in an alloy it also counts how the atoms share the space.", "Our own script averages the atoms' charges, and gives any maximum of the density on a bond between two like atoms of a non-metal or metalloid to those atoms.", "Electrons between the atoms, as in an electride, count as an atom's unless the density has a maximum there.", "The values leave out spin–orbit coupling."], "structure": {"cell": {"a": 4.373, "b": 4.913, "c": 19.358}, "sites": [["Sr", "2a", 0, 0, 0], ["Sr", "4j", 0.5, 0, 0.1791], ["Sn", "4j", 0.5, 0, 0.3583], ["Si", "4i", 0, 0, 0.4383]], "relaxed_in": "r²SCAN", "starting_structure": "a calculated one from the Alexandria database"}, "values": {"mean_charges_e": {"Sr": 1.32, "Sn": -1.08, "Si": -0.9}, "charges_of_unlike_sites_e": {"Sr1": 1.38, "Sr2": 1.3}, "mean_basin_volumes_Å3": {"Sr": 21.6, "Sn": 42.3, "Si": 29.2}}, "ground_state": {"method": "r²SCAN", "program": "our DFT code", "energy_above_hull_meV_per_atom": 89, "magnetic_order": "none"}, "run_times": {"this_property": ["Our DFT code, r²SCAN single point with Bader charges (7 atoms, 480 k-points): 42 s on 4 vCPUs (Intel Xeon)."]}}